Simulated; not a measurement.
{"formula": "KI", "space_group": "Fm-3m", "property": "relaxed structure and ground state", "method": {"name": "revPBE", "program": "dft", "in_general": "The crystal is relaxed with density functional theory in a plane-wave PAW code, using revPBE, a GGA functional, with spin. DFT starts from a learned potential's guess (PET-MAD or PET-OMat) where that lies near the starting structure, and from the starting structure too where the guess goes far. A few collinear magnetic orders are tried wherever a moment survives, and the relaxation keeps the starting symmetry unless such an order lowers it. All this is at 0 K, for perfectly ordered crystals, without zero-point energy, spin–orbit coupling, a Hubbard U or long-range dispersion forces.", "caveats": ["Spin–orbit coupling, which is left out, may narrow this gap. In our tests on 207 iodides, pooled over methods from PBE and r²SCAN to hybrids and G₀W₀, it took 0.2 eV off the gap in the median, and up to 0.5."]}, "structure": {"cell": {"a": 7.393}, "sites": [["K", "4a", 0, 0, 0], ["I", "4b", 0.5, 0.5, 0.5]], "relaxed_in": "revPBE", "starting_structure": "a measured one from the Crystallography Open Database", "before_relaxation": {"space_group": "Fm-3m", "cell": {"a": 7.049}, "sites": [["K", "4a", 0, 0, 0], ["I", "4b", 0.5, 0.5, 0.5]]}}, "values": {"volume_Å3_per_atom": 50.5, "density_g_per_cm3": 2.73, "formation_energy_eV_per_atom": -1.501, "band_gap_eV": 3.95, "least_direct_gap_eV": 3.95, "magnetic_order": "none"}, "measured": ["Measured at an unlisted temperature: a = 7.066 Å (Wyckoff, Crystal Structures, volume 1, 1963; COD 9008654). The relaxed volume is 14.5% larger.", "The calculation began from the structure of COD 9009735 (the Crystallography Open Database).", "That cell is probably in kX units, and so 0.2% too short, which makes its volume 0.6% too small."], "notes_on_the_results": {"notes": ["Relaxed KI: space group Fm-3m, 2 atoms in the primitive cell, 50.50 Å³ per atom, 2.73 g/cm³", "Neighbours: K has 6 I at 3.70 Å [KI₆ octahedron]. I has 6 K at 3.70 Å.", "Formation energy: −1.501 eV per atom, from bcc K (space group Im-3m) and solid I₂ (space group Cmce).", "Magnetism: no moments survive from a start with parallel spins.", "Band gap (revPBE): 3.95 eV, direct, at Γ. Spin–orbit coupling, which is left out, may narrow this gap. In our tests on 207 iodides, pooled over methods from PBE and r²SCAN to hybrids and G₀W₀, it took 0.2 eV off the gap in the median, and up to 0.5."]}, "run_times": {"this_calculation": ["revPBE single point (2 atoms, 5×5×5 k-mesh, spin-polarised): 1 s on 4 vCPUs (Intel Xeon).", "revPBE relaxation, 2 runs (2 atoms): 3 s (7×7×7 k-mesh, 2 steps) and 4 s (5×5×5 k-mesh, 8 steps) on 4 vCPUs (Intel Xeon).", "revPBE single point with band energies, 2 runs (2 atoms, 5×5×5 k-mesh): 1 s (bands at 29 k-points) and 1 s (bands at 2 k-points) on 4 vCPUs (Intel Xeon).", "Together these used 40 vCPU-seconds."]}}